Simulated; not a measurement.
{"formula": "Sr3Mg5Zn6", "space_group": "Immm", "property": "optical response and colour of a metal", "method": {"name": "r²SCAN", "program": "dft", "known_error": "In our tests on 21 metals, its reflectance near 633 nm missed the measured one by 4 percentage points in the median, but by 19 to 28 in copper, TiN and AuAl₂, and in an earlier test by 38 in VN."}, "notes": ["The spectrum is that of independent particles, without local fields or spin–orbit coupling. The free electrons' damping isn't calculated, but taken as 0.1 eV. The transitions between bands are smeared by 0.1 eV, and their lifetimes, which would smooth peaks and dips, are left out.", "A reflectance is a flat surface's at normal incidence, and the colour is that of its mirror reflection in daylight. They and ε are means over polarisations. The film is free-standing and has that mean ε, and the sunlight is AM1.5G. The sphere is far smaller than the wavelength, and a value for a range is a mean over photon energy.", "The lowest plasmon is taken as the first energy at which ε₁ rises through zero with an ε₂ under 2, or under 5 if that zero is sharp. The strongest peak of energy loss can lie far higher. Over 8 eV ε₁ often grazes zero, so the plasmon can be many eV wide, and another zero could have counted. Its energy hasn't been tested against measurement."], "structure": {"cell": {"a": 4.485, "b": 10.862, "c": 13.641}, "sites": [["Sr", "2a", 0, 0, 0], ["Sr", "4i", 0, 0, 0.3135], ["Mg", "2d", 0.5, 0, 0.5], ["Mg", "8l", 0, 0.327, 0.3173], ["Zn", "4h", 0, 0.2079, 0.5], ["Zn", "8l", 0, 0.2836, 0.1015]], "relaxed_in": "r²SCAN", "starting_structure": "a calculated one from the Alexandria database"}, "values": {"unscreened_plasma_energy_of_free_electrons_eV": 4.01, "least_unscreened_plasma_energy_over_polarisations_eV": 3.5, "polarisation_of_plasmon_and_onset": "along a", "lowest_plasmon_eV": 10.39, "interband_onset_eV": null, "reflectance_percent": {"450 nm": 61, "550 nm": 65, "633 nm": 66, "650 nm": 67}, "permittivity_at_633_nm": {"ε1": -11, "ε2": 15}, "interband_ε2": {"0.5 eV": 81, "0.75 eV": 50, "1 eV": 37, "1.25 eV": 30, "1.5 eV": 26, "2 eV": 15, "3 eV": 8.6, "5 eV": 2.7}, "plasmonic_quality_−ε1/ε2_at_633_nm": 0.7, "colour_CIELAB": {"L*": 84, "a*": -1, "b*": 3, "C*": 3}, "sunlight_absorbed_by_an_opaque_piece_percent": 31, "daylight_through_a_10_nm_film_percent": 28, "width_of_hyperbolic_range_eV": 0.0, "absorption_of_a_small_sphere_in_water_um2_per_um3": {"400 to 700 nm": 20, "700 to 1350 nm": 4.6}, "mean_interband_ε2_from_800_to_2500_nm": 41}, "ground_state": {"method": "r²SCAN", "program": "dft", "energy_above_hull_meV_per_atom": 25, "magnetic_order": "none"}, "notes_on_the_results": {"notes": ["The free electrons' plasma energy is 4.01 eV (4.7 along a, 3.7 along b and 3.5 along c). The plasmon is given for light polarised along a, where the crystal conducts best. With the transitions between bands, the lowest plasmon lies at 10.39 eV, where that polarisation's ε₁ rises through zero and ε₂, with the free electrons' part, is 0.38.", "For light polarised along a, the ε₂ of the transitions between bands is already over 1 at 0.3 eV, the lowest energy that is looked at, so no onset is given. A clear window, in which it stays under 1 just above the plasmon, is looked for only where the plasmon lies under 5 eV.", "At 633 nm, by axis, ε is −10 + 16i along a, −7.0 + 11i along b and −15 + 19i along c. Depending on the polarisation, it reflects 65% along a, 60% along b and 71% along c, a contrast of 11 points.", "The absorption of a small sphere of it in water has no strong, clear peak between 0.5 and 5 eV, but rises to 214 μm² per μm³ by 5 eV. The sphere's plasmon needs ε₁ near −3.5 and a small ε₂."]}, "run_times": {"this_property": ["r²SCAN single point with independent-particle optics (14 atoms, 192 k-points, 186 bands, k·p interpolation between the k-points): 2.9 min on 4 vCPUs (AMD EPYC)."]}}